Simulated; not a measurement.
{"formula": "C16H32CoN6O14", "space_group": "P-1", "property": "orbital make-up of the electronic states", "method": {"name": "r²SCAN+rVV10, with Löwdin's projections of the states", "program": "our DFT code", "known_error": "In our tests on 61 crystals, our DFT code and VASP agreed within 0.05 eV on a centre and 1 point on a share nine times in ten, but another choice of orbitals often changes a share by 10 to 60% of itself, and typically moves a centre by 0.1 eV, or by 0.3 for an early metal's d and 0.7 for a metal's p."}, "notes": ["Our DFT code projects the states on free atoms' orbitals, made orthogonal by Löwdin's method, and our own script averages over energy, so counts and shares are approximate.", "A shell's centre is the mean energy of the middle 80% of its filled states, over all its element's atoms, and its marks are the means around their 10% and 90% points. Its count includes its share of the bonds, so a formally empty shell has one too.", "Energies are from the valence-band top, and states are counted down to −12 eV. A shell may have gaps between its marks, so its centre is a mean and needn't be a level. Weight in a distant band can pull a mark far out, and the centre too.", "The shares of the highest filled and the lowest empty state are means over any states that are degenerate with them. Those within 0.3 eV can differ, since a flatter band nearby can outweigh that state.", "The rest of the states lies in shells that aren't named, such as most elements' outer s, or in no orbital, as between the atoms. Most metals' empty p shells aren't projected on, so their neighbours' counts and shares take in part of that weight.", "The remaining notes are on the crystal's structure and ground state.", "Without a U, the gap in r²SCAN+rVV10 of a compound with moments on an open d shell can be several times too narrow.", "r²SCAN+rVV10 can choose the wrong magnetic order, or give one to a crystal that really has none."], "caution": "Some of these results are doubtful; see the notes after them.", "structure": {"cell": {"a": 7.426, "b": 8.741, "c": 9.747, "alpha": 108.47, "beta": 96.24, "gamma": 96.22}, "sites": [["N", "2i", 0.0184, 0.1334, 0.3229], ["N", "2i", 0.0612, 0.1726, 0.2106], ["N", "2i", 0.0858, 0.2588, 0.4447], ["H", "2i", 0.0375, 0.3708, 0.6562], ["H", "2i", 0.0553, 0.8389, 0.4241], ["H", "2i", 0.1476, 0.7347, 0.0133], ["H", "2i", 0.2032, 0.8784, 0.1654], ["H", "2i", 0.217, 0.3828, 0.065], ["H", "2i", 0.2635, 0.1405, 0.8896], ["H", "2i", 0.2473, 0.4784, 0.8647], ["H", "2i", 0.2831, 0.5814, 0.6158], ["H", "2i", 0.3169, 0.9709, 0.8957], ["H", "2i", 0.3245, 0.6486, 0.852], ["H", "2i", 0.3338, 0.0313, 0.4048], ["H", "2i", 0.3891, 0.6551, 0.2137], ["H", "2i", 0.4195, 0.7521, 0.4823], ["H", "2i", 0.4438, 0.147, 0.0918], ["H", "2i", 0.4927, 0.9457, 0.3384], ["H", "2i", 0.4917, 0.1291, 0.242], ["Co", "1a", 0, 0, 0], ["C", "2i", 0.0637, 0.2523, 0.5882], ["C", "2i", 0.1591, 0.3269, 0.2588], ["C", "2i", 0.1768, 0.3837, 0.412], ["C", "2i", 0.2283, 0.2023, 0.6632], ["C", "2i", 0.2339, 0.4242, 0.1833], ["C", "2i", 0.2699, 0.5377, 0.4976], ["C", "2i", 0.3277, 0.576, 0.2674], ["C", "2i", 0.3454, 0.6315, 0.4218], ["O", "2i", 0.1061, 0.8305, 0.0805], ["O", "2i", 0.2271, 0.5916, 0.8847], ["O", "2i", 0.2618, 0.0667, 0.9494], ["O", "2i", 0.266, 0.2679, 0.7996], ["O", "2i", 0.3099, 0.0966, 0.5855], ["O", "2i", 0.3817, 0.9899, 0.3118], ["O", "2i", 0.4528, 0.8278, 0.8282]], "relaxed_in": "r²SCAN+rVV10", "starting_structure": "a measured one from the Crystallography Open Database"}, "values": {"filled_shells": {"N 2p": {"electrons_per_atom": 3.0, "centre_eV": -5.82, "lower_mark_eV": -10.7, "upper_mark_eV": -2.3}, "H 1s": {"electrons_per_atom": 0.5, "centre_eV": -7.47, "lower_mark_eV": -9.5, "upper_mark_eV": -4.5}, "Co 3d": {"electrons_per_atom": 7.2, "centre_eV": -1.81, "lower_mark_eV": -5.2, "upper_mark_eV": -0.1}, "C 2p": {"electrons_per_atom": 2.6, "centre_eV": -5.88, "lower_mark_eV": -10.0, "upper_mark_eV": -2.0}, "O 2p": {"electrons_per_atom": 4.9, "centre_eV": -5.04, "lower_mark_eV": -8.9, "upper_mark_eV": -2.3}}, "shares_within_0.3_eV_of_the_valence_band_top_percent": {"Co 3d": 91, "O 2p": 3, "N 2p": 3, "C 2p": 1, "the rest": 1}, "shares_within_0.3_eV_of_the_conduction_band_bottom_percent": {"Co 3d": 85, "N 2p": 7, "C 2p": 3, "O 2p": 3, "the rest": 1}, "shares_of_the_highest_filled_state_percent": {"Co 3d": 88, "N 2p": 5, "O 2p": 3, "C 2p": 3, "the rest": 1}, "shares_of_the_lowest_empty_state_percent": {"Co 3d": 82, "N 2p": 9, "C 2p": 5, "O 2p": 3, "the rest": 1}, "other_spins_edge_below_the_valence_band_top_eV": 0.46, "other_spins_edge_above_the_conduction_band_bottom_eV": 0.49, "top_and_bottom_have_opposite_spins": false}, "ground_state": {"method": "r²SCAN+rVV10", "program": "our DFT code", "energy_above_hull_meV_per_atom": 154, "magnetic_order": "ferromagnetic", "kind_of_order_is_decided_in_this_method": false}, "notes_on_the_results": {"notes": ["What a shell has below the lowest energy that is counted, as in the 2s bands of N, O and F, is left out, so its count can be short. That limit may run through a band here, so the marks and centres of N 2p may depend on it.", "The remaining notes are on the crystal's structure and ground state.", "Its volume ends 6% smaller than in the measured structure from which it began. The calculation leaves out thermal and zero-point expansion.", "The magnetic order is undecided, since the lowest states are too close to rank with confidence. The spins lie 7.4 Å or more apart and hardly couple, so they would be paramagnetic at all but the lowest temperatures."]}, "run_times": {"this_property": ["Our DFT code, r²SCAN+rVV10 single point with density of states (69 atoms, 36 k-points, 336-point k-mesh for the density of states, spin-polarised): 5.8 min on 16 vCPUs (AMD EPYC)."]}}